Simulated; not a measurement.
{"material": "amorphous W₇₁Mg₂₉", "nominal_atomic_percent": {"Mg": 29.0, "W": 71.0}, "how_its_cells_were_made": "The learned potential PET-MAD-S 1.6 cooled 6 melts of about 100 atoms (starting temperature 3000 to 3300 K) at 33 to 98 K/ps, with its pressure corrected to DFT's, to 45% of their starting temperature, and then to 300 K in a few ps. VASP, in r²SCAN at one k-point, without spin, then relaxed each glass's atoms and volume at 0 K. So fast a quench leaves more disorder than a real glass has, and the composition may really crystallise or unmix.", "caution": "Some of these results are doubtful; see the notes after them.", "cell": "Number 6 of 6. One cell's values scatter about the glass's.", "atoms_in_the_cell": {"Mg": 29, "W": 71}, "structure": {"method": "A learned potential's quench, relaxed in r²SCAN by VASP.", "cubic_cell_side_angstrom": 12.119, "positions_angstrom": {"Mg": [[8.63, 11.76, 10.92], [2.24, 6.62, 11.45], [5.87, 6.62, 0.41], [10.18, 9.14, 10.97], [9.54, 3.66, 6.34], [3.46, 2.56, 10.26], [6.2, 1.71, 10.34], [9.71, 10.81, 8.44], [9.84, 1.68, 9.12], [6.07, 9.46, 6.88], [3.45, 6.44, 9.05], [11.96, 0.22, 7.76], [8.33, 6.51, 10.76], [5.9, 4.98, 9.91], [9.3, 0.78, 6.34], [0.89, 4.22, 11.24], [0.15, 6.96, 9.37], [3.3, 4.18, 0.83], [8.58, 3.03, 11.44], [7.06, 3.36, 7.75], [10.88, 4.27, 9.37], [5.02, 11.12, 10.55], [5.94, 3.69, 0.4], [11.11, 6.39, 12.06], [8.92, 5.93, 7.94], [5.41, 8.3, 9.76], [8.03, 8.61, 8.74], [3.35, 5.5, 3.34], [6.98, 11.98, 8.17]], "W": [[2.57, 9.15, 9.46], [11.77, 11.76, 10.58], [2.08, 2.76, 2.97], [4.73, 10.64, 1.44], [1.66, 4.35, 8.36], [5.54, 0.36, 3.21], [1.36, 7.14, 1.91], [0.74, 2.07, 9.56], [11.24, 1.93, 11.74], [0.56, 1.01, 5.05], [9.58, 0.87, 1.35], [8.25, 5.23, 1.2], [4.07, 11.28, 7.46], [10.44, 8.21, 7.04], [0.86, 5.99, 4.42], [2.1, 11.73, 9.38], [1.8, 10.69, 6.56], [8.18, 12.01, 3.6], [12.05, 1.58, 2.37], [3.63, 8.52, 7.0], [7.43, 5.3, 5.57], [2.35, 3.49, 5.58], [2.24, 9.54, 1.99], [0.9, 9.21, 11.49], [6.11, 5.01, 3.08], [2.37, 1.52, 7.48], [1.12, 10.87, 3.85], [2.51, 11.2, 11.91], [0.05, 11.4, 1.06], [8.75, 7.88, 1.14], [2.7, 0.23, 2.41], [6.71, 9.75, 3.11], [12.05, 5.44, 6.8], [5.22, 7.28, 4.92], [6.19, 11.83, 5.55], [1.7, 1.54, 0.09], [8.89, 4.38, 3.66], [4.37, 1.33, 0.77], [11.44, 8.87, 1.68], [4.12, 3.84, 7.86], [6.8, 9.46, 0.3], [12.06, 2.76, 6.9], [11.66, 3.8, 4.31], [4.64, 2.8, 3.41], [9.39, 8.99, 3.78], [8.52, 10.37, 5.8], [0.57, 4.65, 1.89], [9.13, 10.45, 1.43], [7.7, 7.0, 3.35], [11.22, 10.39, 6.04], [2.56, 8.1, 4.4], [7.94, 7.84, 5.95], [10.67, 11.38, 3.62], [12.02, 8.55, 4.28], [10.14, 6.34, 5.13], [5.82, 6.53, 7.31], [0.94, 7.96, 6.84], [10.63, 6.39, 2.6], [7.05, 2.49, 4.77], [3.21, 0.7, 5.0], [6.9, 0.11, 0.91], [4.69, 7.99, 2.49], [0.16, 9.78, 8.75], [4.99, 1.84, 6.48], [3.87, 8.73, 0.02], [4.98, 4.49, 5.51], [10.26, 3.58, 1.57], [9.88, 1.94, 3.95], [2.9, 6.04, 6.33], [7.53, 2.44, 2.2], [4.05, 10.26, 4.44]]}}, "density": {"method": "The volume that VASP's r²SCAN gave after the learned potential's quench.", "known_error": "Against 31 measured amorphous metals it was 3% high on average, and its root-mean-square error in a change was 9%.", "g_per_cm3": 12.8}, "resistivity": {"method": "Calculated by the Kubo–Greenwood formula, in r²SCAN without spin, by our plane-wave PAW DFT code, at 500 eV on a shifted 3×3×3 mesh. The formula's delta function is broadened to a half-width of 0.1 eV at 1/e of its height. The conductivity is averaged over the axes. The structure is VASP's relaxed one, with no thermal motion, so the temperature enters only by the Fermi function. Spin–orbit coupling, localisation beyond the cell, and a real sample's impurities, voids and surfaces are left out.", "known_error": "It narrowly missed our bar on 93 measured amorphous metals with under 40% of Mn, Fe and Co. It was about 10% low on average, and the root-mean-square error of the logarithm was 26% (32% among films), against 53% for one constant. By a split made afterwards, the 71 that are based on transition metals give 21% against 28%, with 83% of clearly different pairs in the right order, where our bar is 85%. All ten that measure over 300 µΩ cm came out at 0.4 to 0.7 of that. Only one of the 93 held nitrogen, and none was a boride or phosphide of an early transition metal.", "cautions": ["Some of these results are doubtful; see the notes after them."], "at_300_k_microohm_cm": 172.0, "at_other_broadenings_microohm_cm": {"0.05 eV": 188.0, "0.2 eV": 163.0, "0.4 eV": 159.0}, "notes_on_the_results": {"cautions": ["In this cell, Bragg reflections are stronger than in most of our glasses, and such partial order can lower the resistivity.", "In this cell, the program found no broadening at which the conductivity is level at 300 K.", "Among the checked alloys that were calculated at 100 to 200 µΩ cm, one constant did as well as this method (22%), so a small difference from another such alloy may not be real."]}}, "density_of_states": {"method": "Our sums over the same levels, in r²SCAN without spin, by our plane-wave PAW DFT code, each broadened by exp(−x²/s²) with s = 0.15 eV, and counting both spins.", "known_error": "It wasn't checked against measurements. A measured Sommerfeld coefficient is larger than the bare one, by the electrons' coupling to vibrations and spins.", "at_the_fermi_level_per_ev_and_atom": 0.61}, "notes_on_the_results": {"caution": ["Some or all of this alloy's cells have partly unmixed, into domains about as wide as a cell. So the values can depend on the cell's size, and needn't be a uniform glass's."]}, "run_times": ["r²SCAN ground state and Kubo–Greenwood sums in our DFT code (100 atoms): 260 s on 16 vCPUs (AMD EPYC)."]}